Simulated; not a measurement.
{"formula": "Cu(PF6)F", "space_group": "Imma", "property": "effective masses", "method": {"name": "r²SCAN without spin–orbit coupling or phonons, as the bare bands' conductivity masses, averaged over each edge's carriers at 300 K", "program": "The DFT code and BoltzTraP2 26.3.1"}, "notes": ["A carrier's mass is the harmonic mean over directions.", "The distance to the next band is the least at one k-point, among the states within 0.1 eV of the edge.", "The moments are held in their order, which a real crystal may have lost at 300 K. Another order, even of nearly the same energy, can halve or double a heavy mass.", "Values are capped at 50 mₑ. A heavier mass is only rough, and the interpolation's noise can make it far too light.", "Coordinates of k are in the reciprocal axes of the conventional cell.", "The remaining notes are on the crystal's structure and ground state.", "r²SCAN can choose the wrong magnetic order, or give one to a crystal that really has none."], "caution": "Some of these results are doubtful; see the notes after them.", "values": {"electron_mass_mₑ": 15, "electron_masses_by_direction_mₑ": {"along a": 6.4, "along b": 35, "along c": "over 50"}, "electron_density_of_states_mass_mₑ": 12, "effective_density_of_conduction_states_at_300_K_per_cm3": 1.1e+21, "conduction_bottom_at": "zone-boundary point k = (0.5, 0, 0.5)", "distance_to_the_next_conduction_band_of_its_spin_eV": 4.38, "hole_mass_mₑ": "over 50", "hole_masses_by_direction_mₑ": {"along b": "over 50", "along c": "over 50", "along a": "over 50"}, "hole_density_of_states_mass_mₑ": 33, "effective_density_of_valence_states_at_300_K_per_cm3": 4.7e+21, "valence_top_at": "Γ", "distance_to_the_next_valence_band_of_its_spin_eV": 0.58}, "structure": {"cell": {"a": 6.822, "b": 10.379, "c": 6.583}, "sites": [["Cu", "4c", 0.25, 0.25, 0.25], ["P", "4a", 0, 0, 0], ["F", "4e", 0, 0.25, 0.3534], ["F", "8h", 0, -0.0212, 0.2372], ["F", "16j", 0.1704, 0.1106, 1.0235]], "relaxed_in": "r²SCAN", "starting_structure": "a calculated one from the Open Quantum Materials Database"}, "ground_state": {"method": "r²SCAN", "program": "dft", "energy_above_hull_meV_per_atom": 18, "magnetic_order": "antiferromagnetic"}, "notes_on_the_results": {"notes": ["Electrons, whose edge lies at the zone-boundary point k = (0.5, 0, 0.5): 6.39 mₑ along a, 34.6 along b and 95 along c, with a harmonic mean of 15.3. Their density-of-states mass, with all bands and valleys, is 12.2 mₑ. At the edge's own wavevector, the next band of its spin lies 6.07 eV higher. Among the states within 0.1 eV of the edge, that vertical distance falls to about 4.38 eV.", "The valence band comes within 0.02 eV of its top at the zone-boundary point k = (0.5, 0, 0.5) too.", "Holes, whose edge lies at Γ: 130 mₑ along b, 480 along c and 550 along a, with a harmonic mean of 260. Their band comes within 0.02 eV of that edge at the zone-boundary point k = (0.5, 0, 0.5), where the gap counts as direct. Their density-of-states mass, with all bands and valleys, is 32.8 mₑ. At the edge's own wavevector, the next band of its spin lies 0.61 eV lower. Among the states within 0.1 eV of the edge, that vertical distance falls to about 0.58 eV.", "The gap of these bands, 1.64 eV, is well under HSE06's, 5.08, but HSE06 can overstate the gaps of such compounds, so either may be the nearer.", "The remaining notes are on the crystal's structure and ground state.", "The crystal's relaxation moved far from the starting structure.", "Without a U, the gap in r²SCAN of a compound with moments on an open d shell can be several times too narrow."], "on_the_method": {"known_error": "We have no test on magnets or on bands as narrow as its electrons' and holes', whose masses depend strongly on the functional, and whose real carriers often hop as small polarons."}}, "run_times": {"this_property": ["r²SCAN single point with band energies, 4 runs (18 atoms, 180 k-points, spin-polarised): from 18 s (bands at 75 k-points) to 52 s (bands at 320 k-points) on 16 vCPUs (AMD EPYC), summing to 2.4 min.", "BoltzTraP2, band interpolation and Boltzmann transport (18 atoms, 4 bands, 198 irreducible k-points): 4 s on 4 vCPUs (AMD EPYC).", "Together these used 39 vCPU-minutes."]}}